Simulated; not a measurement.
{"formula": "NiSeO2", "space_group": "P1", "property": "magnetic ground state among collinear orders", "method": {"name": "r²SCAN+U (U = 2.4 eV on Ni)", "program": "dft", "known_error": "On oxides and halides with a U in our tests, it told rightly whether a magnet has a net moment or is an antiferromagnet in 158 of 184, missed measured ordered moments by 0.3 μB on average, and gave an order to 10 of 11 that really have none. Its competing phases and elements may have used any of our builds. Put on one zero, their energies agreed within 0.13 meV per atom in nine of ten, but about one magnetic run in fifty ended in another state."}, "notes": ["The moments are spins alone, and a site's is that within a sphere whose radius is about 0.4 of its atom's shortest bond.", "A label such as Ni1 counts that element's sites, in the structure's order.", "In our tests on oxides of divalent Mn or Ni, the gap in r²SCAN with a U was mostly too narrow, by up to 1.8 eV."], "caution": "Some of these results are doubtful; see the notes after them.", "structure": {"cell": {"a": 3.483, "b": 5.271, "c": 6.291, "alpha": 88.37, "beta": 87.6, "gamma": 89.68}, "sites": [["Ni", "1a", 0, 0, 0], ["Ni", "1a", 0.2016, 0.5157, 0.1744], ["Se", "1a", -0.0317, 0.4747, 0.6913], ["Se", "1a", 0.5006, 1.0084, 0.2806], ["O", "1a", 0.1734, 0.6625, 0.8864], ["O", "1a", 0.1855, 0.195, 0.7503], ["O", "1a", 0.241, 0.5742, 0.4741], ["O", "1a", 0.7019, 0.309, 0.1421]], "relaxed_in": "r²SCAN+U (U = 2.4 eV on Ni)", "starting_structure": "a calculated one from the Alexandria database"}, "values": {"magnetic_order": "antiferromagnetic", "kind_of_order_is_decided_in_this_method": true, "net_moment_μB_per_formula_unit": 0.0, "site_moments_μB": {"Ni1": [1.52, -1.52], "Ni2": [1.6, -1.6], "O1": [0.05, -0.05], "O2": [0.04, -0.04], "O4": [0.05, -0.05]}, "list_of_orders": [{"order": "the ground state's order (spins opposed in none of the Ni1–Ni2 pairs at 2.84 Å, none at 3.08 Å, all of the Ni1–Ni1 pairs at 3.48 Å, all of the Ni1–Ni2 pairs at 4.06 Å and all at 5.78 Å)", "energy_meV_per_magnetic_atom": -29}, {"order": "spins opposed in none of the Ni1–Ni2 pairs at 2.84 Å, none at 3.08 Å, all of the Ni1–Ni1 pairs at 3.48 Å, all of the Ni1–Ni2 pairs at 4.06 Å and none at 5.78 Å", "energy_meV_per_magnetic_atom": -28}, {"order": "spins opposed in all of the Ni1–Ni2 pairs at 2.84 Å, all at 3.08 Å, none of the Ni1–Ni1 pairs at 3.48 Å, all of the Ni1–Ni2 pairs at 4.06 Å and none at 5.78 Å", "energy_meV_per_magnetic_atom": -27}, {"order": "parallel spins", "energy_meV_per_magnetic_atom": 0}]}, "ground_state": {"method": "r²SCAN+U", "program": "dft", "energy_above_hull_meV_per_atom": 320}, "notes_on_the_results": {"notes": ["By their coarse meshes of k-points, the list's energies can be several meV off.", "Spins are parallel out to 3.06 Å, and opposed in all of the Ni1–Ni1 pairs at 3.48 Å and in all of the Ni2–Ni2 pairs at 3.48 Å. The spins form alternating (1 0 −1) layers, 3.0 Å apart. The pairs that O bridges at over 140° are Ni–O–Ni at 4.02 Å (148°), all opposed.", "This is the lowest state found from 17 collinear starts. The list's distances and energies, per Ni, are from rougher runs with fewer k-points, on the structure relaxed from parallel spins. With the two compared states relaxed and with the full k-points, this state lies 32 meV per Ni below parallel spins. The list leaves out further states, from −26 up.", "The electrons with a U may settle in several states, and this is the lowest that a search found in this cell."]}}